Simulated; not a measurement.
{"formula": "Ca2(SO4)2·H2O", "space_group": "P3_1", "property": "orbital make-up of the electronic states", "method": {"name": "r²SCAN, with Löwdin's projections of the states", "program": "our DFT code", "known_error": "In our tests on 61 crystals, our DFT code and VASP agreed within 0.05 eV on a centre and 1 point on a share nine times in ten, but another choice of orbitals often changes a share by 10 to 60% of itself, and typically moves a centre by 0.1 eV, or by 0.3 for an early metal's d and 0.7 for a metal's p."}, "notes": ["Our DFT code projects the states on free atoms' orbitals, made orthogonal by Löwdin's method, and our own script averages over energy, so counts and shares are approximate.", "A shell's centre is the mean energy of the middle 80% of its filled states, over all its element's atoms, and its marks are the means around their 10% and 90% points. Its count includes its share of the bonds, so a formally empty shell has one too.", "What a shell has below the lowest energy that is counted, as in the 2s bands of N, O and F, is left out, so its count can be short.", "Energies are from the valence-band top, and states are counted down to −12 eV. A shell may have gaps between its marks, so its centre is a mean and needn't be a level. Weight in a distant band can pull a mark far out, and the centre too.", "The shares of the highest filled and the lowest empty state are means over any states that are degenerate with them. Those within 0.3 eV can differ, since a flatter band nearby can outweigh that state.", "The empty d shell of Ca is projected on for the shares, and not for the counts.", "The d shell of Ca is wide enough to take in part of the neighbours' states, so its weight in the filled states can be too high.", "The remaining notes are on the crystal's structure and ground state.", "The gap in r²SCAN is typically 20 to 30% too narrow, by our tests."], "caution": "Some of these results are doubtful; see the notes after them.", "values": {"filled_shells": {"H 1s": {"electrons_per_atom": 0.3, "centre_eV": -6.14, "lower_mark_eV": -6.7, "upper_mark_eV": -3.3}, "S 3p": {"electrons_per_atom": 1.2, "centre_eV": -5.91, "lower_mark_eV": -6.3, "upper_mark_eV": -4.1}, "O 2p": {"electrons_per_atom": 5.0, "centre_eV": -2.63, "lower_mark_eV": -6.4, "upper_mark_eV": -0.2}}, "shares_within_0.3_eV_of_the_valence_band_top_percent": {"O 2p": 98, "Ca 3d": 1, "the rest": 1}, "shares_within_0.3_eV_of_the_conduction_band_bottom_percent": {"Ca 3d": 17, "H 1s": 9, "O 2p": 3, "S 3p": 1, "the rest": 70}, "shares_of_the_highest_filled_state_percent": {"O 2p": 98, "Ca 3d": 1, "the rest": 1}, "shares_of_the_lowest_empty_state_percent": {"Ca 3d": 13, "H 1s": 9, "O 2p": 2, "S 3p": 1, "the rest": 75}}, "structure": {"cell": {"a": 6.941, "c": 12.917}, "sites": [["Ca", "3a", 0.0223, 0.5158, 0], ["Ca", "3a", 0.0097, 0.434, 0.5175], ["H", "3a", 0.0599, 0.9915, 0.8584], ["H", "3a", -0.0545, 0.8312, 0.2227], ["S", "3a", 0.0117, 0.4687, 0.76], ["S", "3a", 0.4817, 0.034, 0.9235], ["O", "3a", 0.0288, 0.098, 0.534], ["O", "3a", 0.0957, 0.4082, 0.3373], ["O", "3a", 0.1481, 0.642, 0.683], ["O", "3a", 0.1223, 0.6066, 0.179], ["O", "3a", 0.1508, 0.418, 0.8288], ["O", "3a", 0.4205, 0.1819, 0.8688], ["O", "3a", 0.4179, 0.1461, 0.3664], ["O", "3a", 0.4558, 0.2987, 0.6407], ["O", "3a", 0.4532, 0.3462, 0.1615]], "relaxed_in": "r²SCAN", "starting_structure": "a calculated one from the Materials Project"}, "ground_state": {"method": "r²SCAN", "program": "our DFT code", "energy_above_hull_meV_per_atom": 25, "magnetic_order": "none"}, "notes_on_the_results": {"notes": ["The rest of the states lies in shells that aren't named, such as most elements' outer s, or in no orbital, as between the atoms. At the conduction-band bottom it is so large that the named shells are a poor description. Most metals' empty p shells aren't projected on, so their neighbours' counts and shares take in part of that weight.", "The remaining notes are on the crystal's structure and ground state.", "Started from a learned potential's guess instead, DFT relaxes the crystal into another form, with space group P3_1 and 11.64 Å³ per atom, which is 9 meV per atom lower.", "Another structure of this formula, a measured one (COD 9012209) in space group C2, lies 16 meV per atom below the crystal."]}, "run_times": {"this_property": ["Our DFT code, r²SCAN single point with density of states, 2 runs (45 atoms, 48 k-points, 405-point k-mesh for the density of states): 1.9 to 2.1 min each on 16 vCPUs (AMD EPYC).", "Of these, the runs added for the analysis of the shells (methods run: r²SCAN) used 30 vCPU-minutes.", "Of these, the runs added for the analysis of the band edges (methods run: r²SCAN) used 34 vCPU-minutes.", "A calculation may also rest on runs that weren't added for it."]}}